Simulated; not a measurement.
{"formula": "Ba3RhC4", "space_group": "C2/m", "property": "Bader charges", "method": {"name": "r²SCAN, with Bader's analysis of the density", "program": "our DFT code", "known_error": "In our tests on over 100 crystals, our DFT code's and VASP's mean charges of an element differed by 0.01 e in the median, and by about 0.3 e at most, in perchlorates, where our DFT code's match a calculation with all the electrons."}, "notes": ["Sites are numbered by element in the order of the structure's list, and are given only where an element's atoms differ by 0.05 e or more.", "A Bader charge is not an oxidation state: in a salt it's usually smaller, and in an alloy it also counts how the atoms share the space.", "Our own script averages the atoms' charges, and gives any maximum of the density on a bond between two like atoms of a non-metal or metalloid to those atoms.", "Electrons between the atoms, as in an electride, count as an atom's unless the density has a maximum there."], "structure": {"cell": {"a": 17.354, "b": 4.132, "c": 4.937, "beta": 99.87}, "sites": [["Ba", "2a", 0, 0, 0], ["Ba", "4i", 0.1702, 0, 0.7101], ["Rh", "2d", 0, 0.5, 0.5], ["C", "4i", 0.3417, 0, 0.776], ["C", "4i", 0.4033, 0, 0.6631]], "relaxed_in": "r²SCAN", "starting_structure": "a calculated one from the Open Quantum Materials Database"}, "values": {"mean_charges_e": {"Ba": 1.31, "Rh": -0.55, "C": -0.85}, "charges_of_unlike_sites_e": {"Ba1": 1.27, "Ba2": 1.34, "C1": -0.81, "C2": -0.88}, "mean_basin_volumes_Å3": {"Ba": 27.1, "Rh": 25.4, "C": 16.9}}, "ground_state": {"method": "r²SCAN", "program": "our DFT code", "energy_above_hull_meV_per_atom": 0, "magnetic_order": "none"}, "run_times": {"this_property": ["Our DFT code, r²SCAN single point with Bader charges (8 atoms, 576 k-points): 12 s on 16 vCPUs (AMD EPYC)."]}}